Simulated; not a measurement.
{"formula": "NaCu2H3S2O10", "space_group": "C2/m", "property": "magnetic ground state among collinear orders", "method": {"name": "r²SCAN", "program": "dft", "known_error": "On insulators without a U in our tests, it told rightly whether a magnet has a net moment or is an antiferromagnet in 124 of 135, missed measured ordered moments by 0.4 μB on average, and gave an order to 9 of 22 that really have none. Its competing phases and elements may have used any of our builds. Put on one zero, their energies agreed within 0.13 meV per atom in nine of ten, but about one magnetic run in fifty ended in another state."}, "notes": ["The moments are spins alone, and a site's is that within a sphere whose radius is about 0.4 of its atom's shortest bond.", "A label such as O4 counts that element's sites, in the structure's order."], "caution": "Some of these results are doubtful; see the notes after them.", "structure": {"cell": {"a": 8.823, "b": 6.148, "c": 7.558, "beta": 119.63}, "sites": [["Na", "2a", 0, 0, 0], ["Cu", "4f", 0.25, 0.25, 0.5], ["H", "2c", 0, 0, 0.5], ["H", "4i", 0.208, 0, 0.7226], ["S", "4i", 0.4101, 0, 0.1961], ["O", "4i", 0.1557, 0, 0.5732], ["O", "4i", 0.2871, 0, 0.9788], ["O", "4i", 0.3127, 0, 0.309], ["O", "8j", 0.0228, 0.301, 0.2506]], "relaxed_in": "r²SCAN", "starting_structure": "a calculated one from the Materials Project"}, "values": {"magnetic_order": "antiferromagnetic", "kind_of_order_is_decided_in_this_method": true, "net_moment_μB_per_formula_unit": 0.0, "site_moments_μB": {"Cu": [0.71, -0.71], "O4": [0.05, -0.05]}, "list_of_orders": [{"order": "the ground state's order (spins opposed in all of the Cu–Cu pairs at 3.07 Å, all at 4.41 Å and all at 6.60 Å)", "energy_meV_per_magnetic_atom": -0.8}, {"order": "spins opposed in all of the Cu–Cu pairs at 3.07 Å, all at 4.41 Å and none at 6.60 Å", "energy_meV_per_magnetic_atom": -0.5}, {"order": "spins opposed in none of the Cu–Cu pairs at 3.07 Å, none at 4.41 Å and all at 6.60 Å", "energy_meV_per_magnetic_atom": -0.2}, {"order": "spins opposed in none of the Cu–Cu pairs at 3.07 Å, all at 4.41 Å and all at 6.60 Å", "energy_meV_per_magnetic_atom": -0.1}, {"order": "parallel spins", "energy_meV_per_magnetic_atom": 0}]}, "ground_state": {"method": "r²SCAN", "program": "dft", "energy_above_hull_meV_per_atom": 0}, "notes_on_the_results": {"notes": ["By their coarse meshes of k-points, the list's energies can be several meV off.", "The lowest orders that were compared lie within 1 meV per magnetic atom of each other, so in this method the crystal would order only below about 10 K, if at all, unless other pairs of spins couple more strongly.", "Spins are opposed in all of the Cu–Cu pairs at 3.07 Å and in all at 4.41 Å. The spins form alternating (110) layers, 2.4 Å apart.", "This is the lowest state found from 11 collinear starts. The list's distances and energies, per Cu, are from rougher runs with fewer k-points, on the structure relaxed from parallel spins. With the full k-points, and relaxed only where that promised a gain, this state lies 0.8 meV per Cu below parallel spins. Relaxing this order promised next to no gain, so its structure is the one to which the parallel start relaxed. The list leaves out further states, from −0.1 up.", "Without a U, the gap in r²SCAN of a compound with moments on an open d shell can be several times too narrow."]}}